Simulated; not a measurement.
{"formula": "Y2MgPtO6", "space_group": "R3", "property": "band gap", "method": {"name": "HSE06, without phonons or spin–orbit coupling, but for the values that name the coupling", "program": "dft", "known_error": "We have no test on such crystals, and in our tests on nine compounds of Pd, Pt or Ir without moments, none an oxide, fluoride or chloride, HSE06 missed the measured gap by 0.3 eV on average, either way."}, "notes": ["If this gap lies between the filled and the empty d levels of Pt, excitations within that shell can absorb light far below it.", "The change that spin–orbit coupling makes to the gap is from HSE06 made self-consistent with it.", "Coordinates of k are in the reciprocal axes of the conventional cell."], "structure": {"cell": {"a": 5.499, "c": 13.657}, "sites": [["Y", "3a", 0, 0, 0], ["Y", "3a", 0, 0, 0.4965], ["Mg", "3a", 0, 0, 0.2251], ["Pt", "3a", 0, 0, 0.718], ["O", "9b", 0.0682, 0.3464, 0.7942], ["O", "9b", 0.0702, 0.7176, 0.2953]], "relaxed_in": "r²SCAN", "starting_structure": "a calculated one from the Alexandria database"}, "values": {"band_gap_eV": 4.06, "gap_type": "direct", "valence_top_at": "zone-boundary point k = (0, 0.5, 1)", "conduction_bottom_at": "zone-boundary point k = (0, 0.5, 1)", "least_direct_gap_eV": 4.06, "band_gap_with_spin_orbit_eV": 4.06, "least_direct_gap_with_spin_orbit_eV": 4.06}, "ground_state": {"method": "r²SCAN", "program": "dft", "energy_above_hull_meV_per_atom": 81, "band_gap_eV": 2.74, "band_gap_with_spin_orbit_eV": 2.72, "magnetic_order": "none"}, "notes_on_the_results": {"notes": ["The remaining notes are on the crystal's structure and ground state.", "Another structure of this formula, one built by analogy with a form of Gd₂MgPtO₆, in space group P2_1/c, lies 60 meV per atom below the crystal."]}, "run_times": {"this_property": ["HSE06 single point with band energies, 2 runs (10 atoms): 9 s (3×3×3 k-mesh, bands at 1 k-point) and 22 s (98 k-points, bands at 2 k-points) on 16 vCPUs (AMD EPYC).", "HSE06+SOC single point with band energies (10 atoms, 3×3×3 k-mesh, bands at 1 k-point): 44 s on 16 vCPUs (AMD EPYC).", "Together these used 20 vCPU-minutes."]}}